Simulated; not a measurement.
{"formula": "La3GaSe6", "space_group": "Cmc2_1", "property": "orbital make-up of the electronic states", "method": {"name": "r²SCAN+rVV10, with Löwdin's projections of the states", "program": "our DFT code", "known_error": "In our tests on 61 crystals, our DFT code and VASP agreed within 0.05 eV on a centre and 1 point on a share nine times in ten, but another choice of orbitals often changes a share by 10 to 60% of itself, and typically moves a centre by 0.1 eV, or by 0.3 for an early metal's d and 0.7 for a metal's p."}, "notes": ["Our DFT code projects the states on free atoms' orbitals, made orthogonal by Löwdin's method, and our own script averages over energy, so counts and shares are approximate.", "A shell's centre is the mean energy of the middle 80% of its filled states, over all its element's atoms, and its marks are the means around their 10% and 90% points. Its count includes its share of the bonds, so a formally empty shell has one too.", "Energies are from the valence-band top, and states are counted down to −12 eV, or −17 for La 5d, Ga 4s, Ga 4p and Se 4p. A shell may have gaps between its marks, so its centre is a mean and needn't be a level. Weight in a distant band can pull a mark far out, and the centre too.", "The shares of the highest filled and the lowest empty state are means over any states that are degenerate with them. Those within 0.3 eV can differ, since a flatter band nearby can outweigh that state.", "The rest of the states lies in shells that aren't named, such as most elements' outer s, or in no orbital, as between the atoms. Most metals' empty p shells aren't projected on, so their neighbours' counts and shares take in part of that weight.", "The d shell of La is wide enough to take in part of the neighbours' states, so its weight in the filled states can be too high.", "The f shell of La is empty in the free atom, so its count is mixed in from other states, and its weight in the filled states depends much on the projection.", "r²SCAN puts the empty f levels of La too low, so their share of the lowest empty states can be too high.", "These states are calculated without spin–orbit coupling, which would split Se 4p.", "The remaining notes are on the crystal's structure and ground state.", "The gap in r²SCAN+rVV10 is typically 20 to 30% too narrow, by our tests."], "structure": {"cell": {"a": 11.634, "b": 14.393, "c": 6.98}, "sites": [["La", "4a", 0, 0.102, 0], ["La", "8b", 0.184, 0.4004, 0.0861], ["Ga", "4a", 0, 0.3017, 0.6293], ["Se", "4a", 0, 0.282, 0.2876], ["Se", "4a", 0, 0.459, 0.7649], ["Se", "8b", 0.1611, 0.0278, 0.2933], ["Se", "8b", 0.1643, 0.2379, 0.794]], "relaxed_in": "r²SCAN+rVV10", "starting_structure": "a calculated one from the Open Quantum Materials Database"}, "values": {"filled_shells": {"La 5d": {"electrons_per_atom": 1.7, "centre_eV": null, "lower_mark_eV": null, "upper_mark_eV": -0.8}, "La 4f": {"electrons_per_atom": 0.2, "centre_eV": -1.06, "lower_mark_eV": -3.8, "upper_mark_eV": -0.2}, "Ga 4s": {"electrons_per_atom": 1.0, "centre_eV": -6.91, "lower_mark_eV": -12.6, "upper_mark_eV": -4.9}, "Ga 4p": {"electrons_per_atom": 1.7, "centre_eV": null, "lower_mark_eV": null, "upper_mark_eV": -1.7}, "Se 4p": {"electrons_per_atom": 4.6, "centre_eV": -1.71, "lower_mark_eV": -3.6, "upper_mark_eV": -0.5}}, "shares_within_0.3_eV_of_the_valence_band_top_percent": {"Se 4p": 86, "La 5d": 7, "La 4f": 5, "the rest": 2}, "shares_within_0.3_eV_of_the_conduction_band_bottom_percent": {"La 5d": 52, "Ga 4s": 14, "Se 4p": 12, "La 4f": 12, "Ga 4p": 2, "the rest": 7}, "shares_of_the_highest_filled_state_percent": {"Se 4p": 84, "La 5d": 8, "La 4f": 6, "the rest": 2}, "shares_of_the_lowest_empty_state_percent": {"La 5d": 48, "Ga 4s": 20, "Se 4p": 14, "La 4f": 8, "Ga 4p": 1, "the rest": 8}}, "ground_state": {"method": "r²SCAN+rVV10", "program": "our DFT code", "energy_above_hull_meV_per_atom": 20, "magnetic_order": "none"}, "notes_on_the_results": {"notes": ["Part of La 5d lies far down, among the s bands, which pull its lower mark down to −10.7 eV, and can pull its centre too, which comes out at −2.73 eV, so neither is given as a value.", "Part of Ga 4p lies far down, among the s bands, which pull its lower mark down to −12.2 eV, and can pull its centre too, which comes out at −5.34 eV, so neither is given as a value."]}, "run_times": {"this_property": ["Our DFT code, r²SCAN+rVV10 single point with density of states (20 atoms, 36 k-points, 288-point k-mesh for the density of states): 2.2 min on 16 vCPUs (AMD EPYC)."]}}